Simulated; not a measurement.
{"formula": "BaTiS3", "space_group": "Cc", "property": "band gap", "method": {"name": "HSE06, without phonons or spin–orbit coupling, but for the values that name the coupling", "program": "dft", "known_error": "In our tests on 150 semiconductors to which it gave 1 to 4 eV, HSE06 missed the measured gap by 0.3 eV on average, and was up to about 1 eV too narrow in ionic ones."}, "structure": {"cell": {"a": 6.837, "b": 11.795, "c": 5.933, "beta": 97.62}, "sites": [["Ba", "4a", 0, 0.1708, 0], ["Ti", "4a", 0.0072, 0.4777, 0.7136], ["S", "4a", 0.0043, 0.324, 0.4917], ["S", "4a", 0.2522, 0.4251, 0.0352], ["S", "4a", 0.2633, 0.0747, 0.4579]], "relaxed_in": "r²SCAN", "starting_structure": "a calculated one from the Alexandria database"}, "values": {"band_gap_eV": 1.19, "gap_type": "direct", "valence_top_at": "Γ", "conduction_bottom_at": "Γ", "least_direct_gap_eV": 1.19, "band_gap_with_spin_orbit_eV": 1.19}, "measured": ["Measured on BaTiS3 (hexagonal, P63cm): band gap 0.3 eV (approximate value).", "Measured on BaTiS3 (hexagonal room-temperature phase, P63cm): band gap 0.3 eV (300 K, scanning tunnelling spectroscopy).", "Measured on BaTiS3 (quasi-1D hexagonal, P63cm): band gap 0.35 eV (polarised infrared transmission)."], "ground_state": {"method": "r²SCAN", "program": "dft", "energy_above_hull_meV_per_atom": 0, "band_gap_eV": 0.66, "magnetic_order": "none"}, "notes_on_the_results": {"notes": ["Spin–orbit coupling doesn't change the gap in r²SCAN on this structure, and so is taken not to change HSE06's."]}, "run_times": {"this_property": ["HSE06 single point with band energies (10 atoms, 80 k-points, bands at 3 k-points): 47 s on 16 vCPUs (AMD EPYC).", "r²SCAN+SOC single point with band energies (10 atoms, 80 k-points, with a search for the band edges over many further k-points): 29 s on 16 vCPUs (AMD EPYC).", "Together these used 20 vCPU-minutes.", "Of these, the runs added for a study of the band edges with spin–orbit coupling (methods run: r²SCAN+SOC) used 7.7 vCPU-minutes.", "A calculation may also rest on runs that weren't added for it."]}}